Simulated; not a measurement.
{"formula": "Nd3Te4", "space_group": "I-43d", "property": "the band gap in LAK, TASK, mTASK or HLE17, semilocal stand-ins for a hybrid", "method": {"name": "a meta-GGA made for gaps, starting from the crystal as relaxed in r²SCAN+rVV10", "program": "VASP 6.6.1", "settings": {"functional": "LAK"}, "run_in": "LAK", "in_general": "Each meta-GGA is self-consistent on the ground state's structure and magnetic order, without spin–orbit coupling. Against measured gaps, our mean signed errors for s–p semiconductors and for insulators over 4.5 eV were: TASK +0.1 and −0.5 eV, mTASK +0.4 and +0.5, LAK −0.2 and −2.4, HLE17 −0.3 and −1.7, and r²SCAN −0.6 and −2.5. All were low for oxides with empty d shells, and TASK averaged −0.7 in oxides and fluorides. VASP gives the levels, and our own scripts find the band edges. Any check in GPAW calls Libxc through a wrapper of our own for LAK and HLE17, and makes some of its PAW files afresh.", "caveats": ["Our PAW files hold the 4f electrons of Nd in the core, as those of a trivalent ion, so its 4f moments and levels are left out unless a method treats that shell by name."]}, "values": {"band_gap_in_LAK_in_eV": 0, "excess_of_the_least_direct_gap_over_the_band_gap_in_LAK_in_eV": null}, "structure": {"cell": {"a": 9.501}, "sites": [["Nd", "12a", 0.375, 0, 0.25], ["Te", "16c", 0.0743, 0.0743, 0.0743]], "relaxed_in": "r²SCAN+rVV10", "starting_structure": "a measured one from the Crystallography Open Database"}, "notes_on_the_results": {"notes": ["Band gap in LAK, by VASP, on the structure that r²SCAN+rVV10 gave: none, so it is a metal.", "Band gap in r²SCAN+rVV10 itself, by our DFT code in the ground state: none, so it is a metal."]}, "run_times": {"this_calculation": ["VASP, LAK ground state and band-edge search (14 atoms, 4×4×4 k-mesh): 4.7 min on 16 vCPUs (Intel Xeon)."]}}